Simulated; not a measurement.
{"formula": "Ba2ScGaS5", "space_group": "Cmc2_1", "property": "electric field gradients and quadrupole couplings", "method": {"name": "r²SCAN+rVV10", "program": "dft", "known_error": "In our tests on 74 crystals, 83 quadrupole couplings of various elements lay typically 10% from the measured ones, and within 25% four times in five, though small ones can be far off."}, "notes": ["The gradients are for atoms at rest. Vzz is the tensor's principal value of largest size. A coupling is the size of eQVzz/h, for the isotope's tabulated quadrupole moment Q (Stone, IAEA, INDC(NDS)-0833, 2021). A site's number counts its element's sites in the structure's order.", "The remaining notes are on the crystal's structure and ground state.", "The gap in r²SCAN+rVV10 is typically 20 to 30% too narrow, by our tests."], "caution": "Some of these results are doubtful; see the notes after them.", "values": {"sites": {"Ba1": {"Vzz_1e21_V_per_m2": -10.1, "asymmetry": 0.07, "isotope": "137Ba", "quadrupole_coupling_size_MHz": 57.6, "highest_NQR_line_MHz": 28.8}, "Ba2": {"Vzz_1e21_V_per_m2": 2.73, "asymmetry": 0.19, "isotope": "137Ba", "quadrupole_coupling_size_MHz": 15.6, "highest_NQR_line_MHz": 7.83}, "Sc": {"Vzz_1e21_V_per_m2": 1.38, "asymmetry": 0.38, "isotope": "45Sc", "quadrupole_coupling_size_MHz": 7.36, "highest_NQR_line_MHz": 1.55}, "Ga": {"Vzz_1e21_V_per_m2": -4.78, "asymmetry": 0.55, "Vzz_axis": "towards a neighbouring S", "isotope": "69Ga", "quadrupole_coupling_size_MHz": 19.8, "highest_NQR_line_MHz": 10.4}, "S1": {"Vzz_1e21_V_per_m2": 10.6, "asymmetry": 0.55, "isotope": "33S", "quadrupole_coupling_size_MHz": 17.7, "highest_NQR_line_MHz": 9.31}, "S2": {"Vzz_1e21_V_per_m2": 2.16, "asymmetry": 0.94, "isotope": "33S", "quadrupole_coupling_size_MHz": 3.62, "highest_NQR_line_MHz": 2.06}, "S3": {"Vzz_1e21_V_per_m2": 5.88, "asymmetry": 0.37, "isotope": "33S", "quadrupole_coupling_size_MHz": 9.86, "highest_NQR_line_MHz": 5.04}, "S4": {"Vzz_1e21_V_per_m2": -1.5, "asymmetry": 0.87, "isotope": "33S", "quadrupole_coupling_size_MHz": 2.52, "highest_NQR_line_MHz": 1.41}, "S5": {"Vzz_1e21_V_per_m2": 11.1, "asymmetry": 0.15, "isotope": "33S", "quadrupole_coupling_size_MHz": 18.6, "highest_NQR_line_MHz": 9.35}}}, "structure": {"cell": {"a": 3.939, "b": 17.882, "c": 12.702}, "sites": [["Ba", "4a", 0, 0.1199, 0], ["Ba", "4a", 0, 0.1321, 0.3676], ["Sc", "4a", 0, 0.2083, 0.662], ["Ga", "4a", 0, 0.4392, 0.2514], ["S", "4a", 0, 0.0513, 0.6503], ["S", "4a", 0, 0.2945, 0.0319], ["S", "4a", 0, 0.3141, 0.304], ["S", "4a", 0, 0.3449, 0.6809], ["S", "4a", 0, 0.5002, 0.4036]], "relaxed_in": "r²SCAN+rVV10", "starting_structure": "a calculated one from the Alexandria database"}, "ground_state": {"method": "r²SCAN+rVV10", "program": "dft", "energy_above_hull_meV_per_atom": 17, "magnetic_order": "none"}, "notes_on_the_results": {"notes": ["By Löwdin's projections, Ga's p orbital along the axis of Vzz holds 0.59 electrons, and the two across it 0.56 each on average. These counts move charge from anions to cations, so they compare only between sites with like neighbours, and to about 0.03 electron. In our tests an imbalance of under 0.2 electron followed the gradient poorly.", "Where the asymmetry is near 1, Vzz's sign and axis say little."]}, "run_times": {"this_property": ["r²SCAN+rVV10 single point with electric field gradients (18 atoms, 120 k-points): 19 s on 16 vCPUs (AMD EPYC).", "r²SCAN+rVV10 single point (18 atoms, 120 k-points): 23 s on 16 vCPUs (AMD EPYC).", "Together these used 11 vCPU-minutes."]}}